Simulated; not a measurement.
{"material": "Pd(111) on SrSnO₃(001) (orthorhombic perovskite structure)", "family": "metal films on oxides and halides", "design": {"metal": "Pd(111)", "substrate": "SrSnO3(001)"}, "interface": "Pd(111) on SrSnO₃(001) (orthorhombic perovskite structure)", "metal_structure": "fcc", "model": "A clean film on a clean face, at 0 K. It is strained to a common cell with at least six of its atoms to a layer, and never to a smaller one or a multiple of that, even where the two lattices match, so it usually meets the face at many different sites. The work of adhesion is the work to part them, or twice the metal's surface energy if that is less. The contact angle follows from it by the Young–Dupré equation.", "method": "r²SCAN+rVV10 with PAW at 450 eV, in the DFT code. The learned potential PET-MAD searched for the face's reconstruction and the film's placing, and DFT relaxed the lowest that it found, with the ceramic's lower half held and the film's outer layers rigid. There is no dipole correction. Each material's crystal and surface energy, and an insulator's band edges, were calculated once beforehand, and aren't among this design's timed runs.", "check_against_measurements": {"summary": "The work of adhesion was compared with published wetting, mostly read at second hand (Harding 1970, Ogino 1973, Li 1992, Gladkikh 2015, and others). Nearly all is of liquid drops, whose works were divided by 0.78, the median ratio of the liquids' measured tensions to the calculated surface energies. On 46 pairs, changes were 0.73 J/m² off, against 0.84 for predicting none, but changes of substrate alone were no better than predicting none, and Fe, Co and Ni on silica came out about 1 J/m² too low. So the least change is supported only for a change of metal. A single contact angle, fitted to all pairs, does better, at 0.60. Pairs that reacted in the laboratory were left out, though some are allowed here, such as Ti on MgO. The angle was not scored, and the height and the barrier are unchecked. Three pairs that were found later, on Y₂O₃ and BaTiO₃, were missed by 0.4 to 0.6 J/m², and leave those figures nearly as they are. Only 16 of the listed crystals were compared, so the rest are unchecked, as are films of Sb, Bi and compounds.", "properties": {"work of adhesion": {"bar": "missed, with an error in a change of 0.73 J/m² where at most 0.45 was allowed, and 73% of signs right where 80% were needed", "least_change_taken_as_resolved": "0.8 J/m²"}}, "failed": {"a work of adhesion's change between two substrates": "an error in a change of 0.68 J/m², against a bar of 0.45 and 0.60 for predicting no change"}}, "warnings": ["A barrier below about 1 eV may be no barrier at all, since r²SCAN's Fermi level stops near its own conduction edge, which lies up to 0.8 eV below HSE06's."], "work_of_adhesion_J_per_m2": 1.59, "work_to_part_J_per_m2": 1.59, "work_to_part_before_sides_relax_J_per_m2": 2.21, "work_to_part_by_PET_MAD_J_per_m2": 1.19, "contact_angle_degrees": 99, "metal_surface_energy_J_per_m2": 1.89, "ceramic_surface_energy_mean_of_both_faces_J_per_m2": 1.62, "first_layer_above_highest_ceramic_atom_angstrom": 1.66, "first_layer_to_nearest_ceramic_atom": {"Pd–O": {"least_angstrom": 2.01, "mean_angstrom": 2.51}, "Pd–Sr": {"least_angstrom": 3.03, "mean_angstrom": 3.46}, "Pd–Sn": {"least_angstrom": 2.69, "mean_angstrom": 3.32}}, "in_the_top_angstrom_of_a_cell_of_the_bare_face": "3 O and 2 Sr", "area_angstrom2": 92.2, "film_principal_strains": [0.0577, -0.0509], "angle_as_laid_between_film_shortest_in_plane_bond_and_face_shortest_repeat_degrees": 25.2, "k_mesh": [3, 3, 1], "electron_barrier_with_HSE06_edges_eV": 0.75, "ceramic_HSE06_gap_on_its_mesh_eV": 3.64, "barrier_range_over_the_middle_atoms_eV": 0.34, "barrier_definition": "The bulk's HSE06 conduction edge, lined up on the electrostatic potential at the slab's middle atoms, less the slab's r²SCAN+rVV10 Fermi level. The range is the span of those atoms' line-ups. That span is between single sites of a thin, relaxed slab, and isn't the mean's error. In 173 test designs the innermost atoms alone moved the mean by at most about 0.25 eV.", "bulk_HSE06_and_r2SCAN_edges_seconds_on_16_CPUs": 79, "crystals": ["SrSnO₃ is indexed in Pnma, with a = 5.713 Å, b = 8.066 Å, c = 5.703 Å, as DFT relaxed it. It started from the Crystallography Open Database's entry 9014162, which PET-MAD relaxed first."], "structure_relaxed_by_PET_MAD": {"cell_angstrom": [[5.713, 8.066, 0.0], [-5.713, 8.066, 0.0], [0.0, 0.0, 30.15]], "elements": ["O", "O", "O", "O", "O", "O", "Sr", "Sr", "Sn", "Sn", "Sn", "Sn", "Sr", "Sr", "O", "O", "O", "O", "O", "O", "O", "O", "O", "O", "O", "O", "Sr", "Sr", "Sn", "Sn", "Sn", "Sn", "Sr", "Sr", "O", "O", "O", "O", "O", "O", "O", "O", "O", "O", "O", "O", "Sr", "Sr", "Sn", "Sn", "Sn", "Sn", "Sr", "Sr", "O", "O", "O", "O", "O", "O", "O", "O", "O", "O", "O", "O", "Sr", "Sr", "Sn", "Sn", "Sn", "Sn", "Sr", "Sr", "O", "O", "O", "O", "O", "O", "Pd", "Pd", "Pd", "Pd", "Pd", "Pd", "Pd", "Pd", "Pd", "Pd", "Pd", "Pd", "Pd", "Pd", "Pd", "Pd", "Pd", "Pd", "Pd", "Pd", "Pd", "Pd", "Pd", "Pd", "Pd", "Pd", "Pd", "Pd", "Pd", "Pd", "Pd", "Pd", "Pd", "Pd", "Pd", "Pd", "Pd", "Pd", "Pd", "Pd", "Pd", "Pd", "Pd", "Pd", "Pd", "Pd", "Pd", "Pd", "Pd", "Pd", "Pd", "Pd", "Pd", "Pd", "Pd", "Pd"], "positions_angstrom": [[-1.129, 12.017, 5.5], [-1.129, 3.951, 5.5], [-1.13, 8.139, 5.5], [4.584, 8.139, 5.5], [2.585, 6.045, 6.09], [-3.128, 6.045, 6.09], [0.027, 2.012, 6.402], [0.027, 10.078, 6.402], [-2.732, 8.012, 6.592], [2.982, 8.012, 6.592], [-2.731, 12.145, 6.592], [-2.731, 4.078, 6.592], [-0.01, 14.112, 6.175], [-0.01, 6.045, 6.175], [-3.112, 10.079, 6.692], [2.601, 10.079, 6.692], [1.198, 4.247, 7.628], [1.198, 12.313, 7.628], [1.197, 7.845, 7.628], [-4.516, 7.845, 7.628], [-1.723, 12.346, 8.316], [-1.723, 4.28, 8.316], [3.99, 7.815, 8.317], [-1.723, 7.815, 8.317], [-0.108, 10.08, 8.949], [-0.108, 2.014, 8.949], [2.68, 6.046, 9.419], [-3.033, 6.046, 9.419], [-5.695, 8.07, 9.339], [0.018, 8.07, 9.339], [0.018, 4.025, 9.338], [0.018, 12.091, 9.338], [-2.725, 10.081, 9.396], [2.989, 10.081, 9.396], [0.127, 6.048, 9.71], [0.127, 14.114, 9.71], [1.616, 3.747, 10.606], [1.616, 11.813, 10.606], [-4.097, 8.352, 10.606], [1.616, 8.352, 10.606], [-1.204, 11.849, 11.023], [-1.193, 3.77, 11.047], [-1.194, 8.315, 11.039], [4.518, 8.33, 11.044], [2.962, 6.068, 11.945], [-2.734, 6.04, 11.92], [0.155, 2.019, 12.211], [0.149, 10.09, 12.172], [-2.837, 8.057, 12.234], [2.876, 8.097, 12.241], [-2.843, 12.09, 12.222], [-2.831, 4.028, 12.244], [-0.132, 14.121, 12.204], [-0.116, 6.059, 12.217], [-2.942, 10.068, 12.562], [2.757, 10.099, 12.613], [1.223, 4.322, 13.433], [1.228, 12.415, 13.45], [1.249, 7.793, 13.496], [-4.457, 7.733, 13.515], [-1.596, 12.325, 13.858], [-1.558, 4.221, 13.979], [4.133, 7.952, 13.941], [-1.588, 7.793, 13.914], [-0.169, 10.075, 14.701], [0.105, 2.01, 14.763], [2.776, 6.102, 14.937], [-2.949, 6.008, 15.008], [-5.635, 8.058, 15.193], [0.035, 8.096, 15.153], [0.159, 4.03, 15.177], [0.004, 12.068, 15.094], [-2.771, 10.02, 14.997], [3.09, 10.124, 15.068], [0.09, 6.078, 15.602], [-0.287, 14.081, 15.578], [2.067, 3.993, 15.991], [1.774, 11.997, 16.057], [-3.825, 8.058, 16.216], [1.782, 8.383, 16.221], [-1.504, 8.111, 17.649], [-1.128, 11.007, 17.699], [-3.266, 12.564, 17.892], [0.373, 6.221, 17.841], [1.3, 12.104, 17.999], [-0.757, 13.836, 17.761], [-2.883, 15.474, 17.854], [0.859, 9.234, 17.95], [1.716, 15.034, 18.005], [-0.464, 16.681, 17.808], [3.296, 10.353, 18.097], [-3.621, 9.768, 18.002], [-0.052, 19.517, 17.816], [3.699, 13.229, 17.973], [-1.224, 6.574, 20.138], [-0.808, 9.43, 20.07], [-2.846, 11.14, 20.169], [-4.907, 12.865, 20.149], [1.62, 10.564, 20.236], [-0.405, 12.304, 20.104], [-2.446, 13.989, 20.048], [1.214, 7.641, 20.166], [2.034, 13.493, 20.183], [-0.018, 15.172, 20.154], [-2.055, 16.847, 20.197], [2.473, 16.352, 20.219], [0.376, 18.042, 20.155], [4.087, 11.743, 20.224], [-0.826, 5.006, 22.403], [-0.418, 7.887, 22.403], [-2.458, 9.616, 22.403], [-4.499, 11.344, 22.403], [2.03, 9.04, 22.403], [-0.01, 10.768, 22.403], [-2.05, 12.497, 22.403], [-4.091, 14.225, 22.403], [2.439, 11.92, 22.403], [0.398, 13.649, 22.403], [-1.642, 15.377, 22.403], [2.847, 14.801, 22.403], [0.806, 16.53, 22.403], [-1.234, 18.258, 22.403], [-1.914, 8.079, 24.65], [-1.506, 10.96, 24.65], [-3.547, 12.689, 24.65], [0.126, 6.351, 24.65], [0.942, 12.112, 24.65], [-1.098, 13.841, 24.65], [-3.139, 15.57, 24.65], [0.534, 9.232, 24.65], [1.35, 14.993, 24.65], [-0.69, 16.722, 24.65], [2.983, 10.384, 24.65], [-3.955, 9.808, 24.65], [-0.282, 19.603, 24.65], [3.391, 13.265, 24.65]]}, "structure_relaxed_by_DFT": {"cell_angstrom": [[5.713, 8.066, 0.0], [-5.713, 8.066, 0.0], [0.0, 0.0, 30.15]], "elements": ["O", "O", "O", "O", "O", "O", "Sr", "Sr", "Sn", "Sn", "Sn", "Sn", "Sr", "Sr", "O", "O", "O", "O", "O", "O", "O", "O", "O", "O", "O", "O", "Sr", "Sr", "Sn", "Sn", "Sn", "Sn", "Sr", "Sr", "O", "O", "O", "O", "O", "O", "O", "O", "O", "O", "O", "O", "Sr", "Sr", "Sn", "Sn", "Sn", "Sn", "Sr", "Sr", "O", "O", "O", "O", "O", "O", "O", "O", "O", "O", "O", "O", "Sr", "Sr", "Sn", "Sn", "Sn", "Sn", "Sr", "Sr", "O", "O", "O", "O", "O", "O", "Pd", "Pd", "Pd", "Pd", "Pd", "Pd", "Pd", "Pd", "Pd", "Pd", "Pd", "Pd", "Pd", "Pd", "Pd", "Pd", "Pd", "Pd", "Pd", "Pd", "Pd", "Pd", "Pd", "Pd", "Pd", "Pd", "Pd", "Pd", "Pd", "Pd", "Pd", "Pd", "Pd", "Pd", "Pd", "Pd", "Pd", "Pd", "Pd", "Pd", "Pd", "Pd", "Pd", "Pd", "Pd", "Pd", "Pd", "Pd", "Pd", "Pd", "Pd", "Pd", "Pd", "Pd", "Pd", "Pd"], "positions_angstrom": [[-1.129, 12.017, 5.5], [-1.129, 3.951, 5.5], [-1.13, 8.139, 5.5], [4.584, 8.139, 5.5], [2.585, 6.045, 6.09], [-3.128, 6.045, 6.09], [0.027, 2.012, 6.402], [0.027, 10.078, 6.402], [-2.732, 8.012, 6.592], [2.982, 8.012, 6.592], [-2.731, 12.145, 6.592], [-2.731, 4.078, 6.592], [-0.01, 14.112, 6.175], [-0.01, 6.045, 6.175], [-3.112, 10.079, 6.692], [2.601, 10.079, 6.692], [1.198, 4.247, 7.628], [1.198, 12.313, 7.628], [1.197, 7.845, 7.628], [-4.516, 7.845, 7.628], [-1.723, 12.346, 8.316], [-1.723, 4.28, 8.316], [3.99, 7.815, 8.317], [-1.723, 7.815, 8.317], [-0.108, 10.08, 8.949], [-0.108, 2.014, 8.949], [2.68, 6.046, 9.419], [-3.033, 6.046, 9.419], [-5.695, 8.07, 9.339], [0.018, 8.07, 9.339], [0.018, 4.025, 9.338], [0.018, 12.091, 9.338], [-2.725, 10.081, 9.396], [2.989, 10.081, 9.396], [0.127, 6.048, 9.71], [0.127, 14.114, 9.71], [1.616, 3.747, 10.606], [1.616, 11.813, 10.606], [-4.097, 8.352, 10.606], [1.616, 8.352, 10.606], [-1.212, 11.842, 11.003], [-1.204, 3.771, 11.019], [-1.202, 8.318, 11.014], [4.508, 8.327, 11.016], [2.966, 6.06, 11.921], [-2.742, 6.041, 11.898], [0.15, 2.018, 12.204], [0.156, 10.087, 12.179], [-2.834, 8.056, 12.229], [2.878, 8.085, 12.236], [-2.84, 12.089, 12.221], [-2.831, 4.031, 12.238], [-0.132, 14.114, 12.238], [-0.118, 6.063, 12.252], [-2.933, 10.066, 12.533], [2.78, 10.094, 12.561], [1.228, 4.308, 13.406], [1.23, 12.388, 13.43], [1.258, 7.805, 13.475], [-4.452, 7.744, 13.482], [-1.585, 12.312, 13.841], [-1.559, 4.236, 13.926], [4.144, 7.925, 13.894], [-1.576, 7.791, 13.874], [-0.102, 10.06, 14.656], [0.091, 2.013, 14.705], [2.781, 6.092, 14.94], [-2.974, 6.018, 14.983], [-5.635, 8.075, 15.178], [0.038, 8.089, 15.169], [0.148, 4.019, 15.162], [0.011, 12.045, 15.12], [-2.742, 10.02, 14.969], [3.06, 10.116, 15.012], [0.14, 6.064, 15.498], [-0.195, 14.084, 15.496], [2.058, 3.957, 15.963], [1.832, 11.991, 16.008], [-3.799, 8.109, 16.158], [1.859, 8.329, 16.169], [-1.478, 8.119, 17.588], [-1.111, 11.051, 17.624], [-3.231, 12.614, 17.845], [0.386, 6.219, 17.791], [1.316, 12.115, 17.951], [-0.73, 13.862, 17.72], [-2.886, 15.48, 17.836], [0.866, 9.258, 17.874], [1.756, 15.034, 17.94], [-0.458, 16.675, 17.761], [3.3, 10.357, 18.02], [-3.586, 9.786, 17.934], [-0.041, 19.507, 17.762], [3.724, 13.221, 17.902], [-1.215, 6.588, 20.066], [-0.79, 9.449, 20.0], [-2.833, 11.147, 20.094], [-4.901, 12.878, 20.085], [1.643, 10.566, 20.161], [-0.388, 12.316, 20.042], [-2.434, 14.001, 19.996], [1.216, 7.656, 20.088], [2.064, 13.5, 20.112], [0.0, 15.169, 20.091], [-2.038, 16.85, 20.124], [2.485, 16.361, 20.137], [0.398, 18.047, 20.083], [4.107, 11.741, 20.149], [-0.821, 5.006, 22.321], [-0.413, 7.887, 22.321], [-2.454, 9.615, 22.321], [-4.494, 11.344, 22.321], [2.035, 9.039, 22.321], [-0.005, 10.768, 22.321], [-2.046, 12.496, 22.321], [-4.086, 14.224, 22.321], [2.444, 11.92, 22.321], [0.403, 13.648, 22.321], [-1.637, 15.377, 22.321], [2.852, 14.801, 22.321], [0.811, 16.529, 22.321], [-1.229, 18.258, 22.321], [-1.91, 8.079, 24.568], [-1.501, 10.96, 24.568], [-3.542, 12.688, 24.568], [0.131, 6.35, 24.568], [0.947, 12.112, 24.568], [-1.093, 13.84, 24.568], [-3.134, 15.569, 24.568], [0.539, 9.231, 24.568], [1.355, 14.993, 24.568], [-0.685, 16.721, 24.568], [2.988, 10.383, 24.568], [-3.95, 9.807, 24.568], [-0.277, 19.602, 24.568], [3.396, 13.264, 24.568]]}, "run_times": ["search of a film's placings with PET-MAD (136 atoms): 113 s on 16 vCPUs (AMD EPYC).", "r²SCAN+rVV10 relaxation of a slab, 5 runs (56 to 136 atoms): 48 to 582 s each on 16 vCPUs (AMD EPYC, Intel Xeon).", "r²SCAN+rVV10 levels of a slab (136 atoms): 204 s on 16 vCPUs (Intel Xeon)."]}